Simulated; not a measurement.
{"formula": "BaTe", "space_group": "Fm-3m", "property": "point defect", "of": {"defect": "K on Ba's site"}, "method": {"name": "DD-RSH-CAM supercell at one k-point, with the atoms held where r²SCAN+rVV10 left them after a search in PBEsol, and corrected for its size", "program": "VASP 6.6.1, with our DFT code for the band gap and the permittivities, and pydefect 0.10.1 for the correction", "known_error": "Four deep acceptors' levels were 0.4 to 1.2 eV deeper than measured."}, "notes": ["Charges from +1 to −1 were calculated, in a supercell of 54 atoms whose images lie 14.9 Å apart. There, at one mean-value k-point, away from Γ, VASP relaxed ten defect structures with PBEsol, and then, with r²SCAN+rVV10, the best at each charge that the defect held. A relaxation stops, often at its first step in the second functional, once it is predicted to gain under 4 meV more in the first or 8 meV in the second, and that gain is counted. One that runs out of steps may have up to 50 meV left. The size correction (after Kumagai and Oba) uses a static permittivity of 11.1.", "This K has no valence electron left to give once the defect's charge is −1, so at +1 the further holes are on the host's atoms. Only the nearest neighbours are listed, so longer bonds may be left out.", "The remaining notes are on the crystal's structure and ground state.", "The gap in r²SCAN+rVV10 is typically 20 to 30% too narrow, by our tests.", "With spin–orbit coupling a gap in r²SCAN+rVV10 is usually too narrow, so it needn't be nearer the real one than the gap without."], "caution": "Some of these results are doubtful; see the notes after them.", "structure": {"cell": {"a": 7.016}, "sites": [["Ba", "4a", 0, 0, 0], ["Te", "4b", 0.5, 0.5, 0.5]], "relaxed_in": "r²SCAN+rVV10", "starting_structure": "a measured one from the Crystallography Open Database"}, "values": {"host_band_gap_eV": 2.76, "stable_charges": [1, -1], "further_charges_may_be_stable": true, "transition_levels": [{"charges": "+1/-1", "above_valence_band_eV": 0.17, "below_conduction_band_eV": 2.59}]}, "ground_state": {"method": "r²SCAN+rVV10", "program": "our DFT code", "energy_above_hull_meV_per_atom": 0, "magnetic_order": "none"}, "notes_on_the_results": {"notes": ["VASP then ran DD-RSH-CAM on three of the defect's structures and on the perfect cell, with the atoms held. Those are the states that were stable in r²SCAN or might become so, and the hybrid hasn't tested any other charge. The valence-band top is the perfect cell's highest level, moved by r²SCAN's step from its k-point to the true top, and the gap of 2.8 eV is DD-RSH-CAM's by our DFT code. These values leave out spin–orbit coupling, which narrows the ground state's gap by 0.26 eV. DD-RSH-CAM's share of exact exchange falls from 100% at short range to 19% at long range, which is the inverse of the crystal's electronic permittivity, and is half way between at 0.4 Å.", "As the Fermi level rises through the gap, the defect's charge goes from +1 to −1. (+1/−1) lies 0.17 eV above the valence-band top and 2.59 eV below the conduction-band bottom. It takes more than one electron at once, but there the charge 0 lies 0.00 eV higher, so near that a negative U isn't shown.", "Counting from the valence-band top, the study from r²SCAN+rVV10's energies, in HSE06's gap of 2.3 eV, has (0/−1) at 0.20 eV. That puts (0/−1) 2.11 eV below HSE06's conduction-band bottom. That study's energy at a charge of 0 isn't plain r²SCAN's, whose self-interaction tends to spread a carrier. The trapped hole's energy is taken from its orbital, as calculated in the same structure without that carrier.", "At a charge of −1, it has 6 Te at 3.55 Å, where Ba had 6 Te at 3.51 Å. At a charge of +1, it has 6 Te at 3.29 to 3.59 Å, where Ba had 6 Te at 3.51 Å, and lies 0.6 Å off the site, and 2 Te atoms have moved 1.1 Å towards the defect's site, and two Te have formed a bond of 2.85 Å.", "No starting structure put a second hole into the first one's distortion, so a state with two may lie lower than any here, which would deepen its level or add one."]}, "run_times": {"this_property": ["Our DFT code, r²SCAN DFPT permittivity and Born charges with their ground state (2 atoms, 6×6×6 k-mesh, further k-points of its own for the field's response): 15 s on 4 vCPUs (Intel Xeon).", "Our DFT code, RPA@r²SCAN dielectric matrix at one q-point with its ground state (2 atoms, 2×2×2 k-mesh, 775 empty bands, 150 eV screening cutoff): 5 s on 4 vCPUs (AMD EPYC).", "Our DFT code, DD-RSH-CAM single point (2 atoms, 5×5×5 k-mesh): 5 s on 16 vCPUs (AMD EPYC).", "Our DFT code, DD-RSH-CAM's screened stand-in single point with band energies (2 atoms, 5×5×5 k-mesh, bands at 1 k-point): 33 s on 16 vCPUs (Intel Xeon).", "Our DFT code, r²SCAN single point, 2 runs (2 atoms): 5 s (5×5×5 k-mesh) and 5 s (432 k-points) on 4 vCPUs (AMD EPYC).", "Our DFT code, r²SCAN single point with band energies, 4 runs (2 atoms): from 3 s (5×5×5 k-mesh, bands at 12 k-points) to 5 s (6×6×6 k-mesh, bands at 4 k-points) on 4 vCPUs, summing to 16 s.", "Our DFT code, HSE06 single point with band energies (2 atoms, 5×5×5 k-mesh, bands at 1 k-point): 9 s on 16 vCPUs (AMD EPYC).", "Our DFT code, r²SCAN DFPT Γ-point phonons, permittivity and Born charges with their ground state (2 atoms, 6×6×6 k-mesh, further k-points of its own for the field's response): 11 s on 4 vCPUs (Intel Xeon 6975P-C).", "pydefect, finite-size charge corrections, 14 runs: 2 to 5 s each on 4 vCPUs, summing to 41 s.", "Its runs, timed or not, include those on the perfect crystal, and the semilocal search for the defect's structures."]}}